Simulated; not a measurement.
{"film": "RuAl", "face": "RuAl(110)", "precursor": "Ru(acac)2(CO)2", "co_reactants": ["Al(CH3)3"], "abbreviations": {"Hacac": "acetylacetone (enol), C5H8O2", "acac": "acetylacetonate, C5H7O2"}, "about": "A calculated cycle of thermal atomic layer deposition (ALD), in growth on one face of the film itself, so it says nothing of nucleation on another material. Its values are calculated, and use a measurement only where they say so. The precursor and the process may never have been tried, and volatility wasn't calculated. * marks an adsorbed species, (g) a gas and (s) a solid. Formulas show which atoms are joined, and no multiple bonds.", "caveat": "In rev-vdW-DF2's tests of this slab with Cl, CO and an adatom, a finer k-mesh than the energies' moved an energy of adsorption by up to 0.007 eV (0.4%), a wider cell (where the site was the same) by 0.01 eV (0.6%), and more held layers by 0.05 eV (2.7%), where the percentages are of those energies' mean size. The clean slab has no moment in rev-vdW-DF2, but r²SCAN+rVV10 has a magnetic state that is 1 meV an atom lower, which isn't used.", "series": ["Thermal ALD on RuAl(110) with Al(CH3)3, in which the metal's precursor changes", "Thermal ALD on RuAl(110) from Ru(acac)2(CO)2, in which the co-reactant changes", "Thermal ALD from Ru(acac)2(CO)2 and Al(CH3)3, in which the film or its face changes"], "conditions": "Ru(acac)2(CO)2 at 10 Pa for 2 s, then Al(CH3)3 at 100 Pa for 10 s, each followed by 5 s in vacuum. Single Al(CH3)3 units are in equilibrium with larger molecules, which are taken to land as such units with no barrier.", "method": {"slab": "The slab was cut from the crystal at rev-vdW-DF2's lattice (a = 2.993 Å), and is 6.3 Å thick, with its lowest 50% of atoms held and Al and Ru outermost. In rev-vdW-DF2 its surface energy is 42% above that of the lowest face that was tried, (100), at chemical potentials midway between those of the film's equilibria with its two neighbouring solids.", "dft": "Plane-wave PAW DFT in our DFT code. Each adsorbed fragment and each step was calculated alone on a slab about 11 to 14 Å wide. Learned potentials proposed poses and paths, and rev-vdW-DF2 gave the structures and the adsorbates' harmonic vibrations. r²SCAN+rVV10, optB88-vdW and RPBE are single points on those. optB88-vdW is close kin to rev-vdW-DF2, so their agreement shows little. RPBE has no dispersion, and can leave a molecule unbound on those structures, which acts as a false barrier to its landing, so its kinetics means little for bulky precursors. r²SCAN+rVV10 would make this slab a magnet, so for states with a moment it ran without spin, and rev-vdW-DF2's change with spin was added. ", "network": "The steps were listed by rule: the loss of each ligand, the scissions of small fragments, chosen transfers of H and of ligands, and the ways to volatile products. A step outside that list may be faster. A metal complex or silane that any of our cycles doses is taken only in the pose in which it lands, even where a step makes it on the face. Some have a form that is lower by 0.2 to about 2 eV, so such a step can be far too slow. A larger ligand breaks down only by the one or two routes that a rough search with the learned potential PET-MAD found easiest, and takes H in one order. That choice matters: for one Ru precursor, adding other cycles' carbon fragments cut the growth 7 to 600 times, and the precursor's own deposition thousands of times. The co-reactant by itself runs on all this cycle's steps, which depend on the precursor's ligands, so its own deposit, and whether growth counts as self-limited, can differ greatly between cycles on one face.", "rates": "Harmonic transition-state theory, on the adsorbates' own modes less a saddle's lowest, with those under 50 cm⁻¹ raised to that, and ideal gases with their full entropy. There's no tunnelling, and equivalent paths count once. Diffusion and a molecule's landing in its adsorbed state are assumed to have no barrier. An atom joins or leaves a solid, with no barrier, as a bare adatom. On a flat face a lone one usually lies well above the solid, so the last ligand may leave more easily at a real step or island. A metal atom can also do so with one of the face's O, as at a kink, and in a further run with one halogen. Either can give etching, which may or may not be real. Where DFT's layers of a compound film's own elements, or of Al or Zn, gather into islands, atoms also pass straight between those and the solids, which can speed etching as well as growth, though a step's values are a lone adatom's. Other atoms first have to leave theirs.", "simulation": "Our own mean-field rate equations, with 15 sites a nm² and nothing fitted to measurements, ran from the clean face for up to 100 cycles. Residues can go on building up for thousands, so even a growth that isn't marked as still changing may later fall, or stop. By-products never return, one with a metal, Si or B but no C or H leaves no faster than its vapour pressure in that functional allows (where it isn't also a reactant, and the calculated solids and 100 Pa of O2 can make it up; RPBE's is often many powers of ten above the others', and can give false etching), and the face keeps its structure. In a cycle, residues stay on top and block the face, and a solid that their chemical potentials favour is only noted. The precursor was also run by itself, on the steps that all its cycles on this face share, and once more with its metal's carbides, nitrides, oxides and phosphides free to grow and one atomic layer of the film within reach. Any carbon of its own can also become graphite, with no barrier, in a third such run, and in no other. In those three its own O, and its N except on a nitride, are crowded as its other fragments are. No other solid has a surface of its own, so the model can miss the growth of an oxide that ends a real window. The cycles ended sooner only where they repeated exactly, or were very slow to integrate. Any others are marked as still changing if their deposit varied by over 5% plus 0.005 atoms a nm² in the last 30, unless they swing. A swing's mean can depend on the time steps. The metal and each calculated compound of the film's two elements can grow, with no barrier to nucleation or to mixing, though a bare metal atom reaches a compound only through its pure solid, and one atomic layer of the earlier film can react in each cycle, or in the whole of a reactant's run by itself. Many windows rest on that depth. Bare foreign adatoms that are under 1e-20 a site name no solid, unless the face also holds islands of them, or bare carbon chains.", "crowding": "A fragment's binding weakens as in DFT's layers of it, or of one with the same two or more atoms other than H, and steeply beyond the densest, which a small cell can make too sharp for a large ligand. Any other, and NH3, is raised by the layer's spreading pressure times its van der Waals footprint, and if it's volatile by at most its binding. Any attraction in DFT's layers is left out, unless single atoms gather into islands. A gas with a calculated vapour pressure counts as volatile above 1e-4 Pa, a sharp switch that can itself start or stop the growth. Only this cycle's own layers lend their curves, so another cycle on this face may crowd the same fragment differently. A molecule that may lie on top of the layer takes almost no room, so one that evaporates slowly can pile up past a layer. A metal complex's saddle is raised as its reactants are, and any other by the mean of its two sides. There are no hydrogen bonds between unlike species, so NH3 and H2O are hindered too much. In 5678 of our rev-vdW-DF2 calculations of a fragment or a saddle in a layer of another, made after this rule was chosen, the mean rise was 0.52 eV, and 0.80 eV by this rule, whose mean error was 0.50 eV (77% of the rises' mean size). 40% of those layers were of O, CO, Cl or F, and 75% on pure metals. A full layer can jam, since a step's products need their whole size in it, which can give a false lack of growth. Growth can be very sensitive to those sizes: making one residue 7% smaller cut one cycle's a hundredfold, and giving fragments that differ only in H their own sizes, in place of one, moved some onsets by over 200 K, in several functionals alike. The model also assumes that H crowds only H, that bare metal atoms crowd only each other, that a co-reactant's own O, N, halogen, Si, B, Al or Zn species crowd only each other (but for O beside a halide or oxide precursor), and that all the rest crowd each other. In DFT's layers those groups do crowd each other. The assumption stands in for a real layer's defects and for reactions on top of it, so the groups' amounts can add up to more than a real face holds. One further run has a single group. Where a layer was calculated in two cells, and its lone fragment binds more strongly in the wider one than in the narrower, that gain is left out, as is any smaller repulsion."}, "checks_against_measurements": ["This model missed our pass mark against published processes (70% of each outcome right, and temperatures within 50 K, better than guessing their median and 75% in order). So did an earlier version, whose cases guided its changes. It ran at its own doses, on flat faces, and is fitted to no case, but wasn't built blind to any. Growth counted, self-limited or not, at any temperature that the paper tried, unless one foreign solid stayed favoured. The figures are rev-vdW-DF2's. Its new cases are too few for a pass. Of 6 processes that grew the metal, it grew it in 3, but all of those are just old cases with one more dose. In 6 that grew an oxide or a nitride, it grew no metal, but nothing else either. For 7 precursors, its temperatures of decomposition were a mean 219 K from the published ones (42% of the absolute temperature; +162 K with its sign), or 120 K (23%; +40 K) if their carbon can become graphite, against 85 K for guessing their median. Many of the published ones are only upper bounds, and one is disputed. On the old cases, which are no test of the changes, it grew the metal in 19 of the 24 that did (RPBE in 4, and rev-vdW-DF2 in 2 if every adsorbate crowds every other), and wrongly in 3 of the 11 that didn't. It was off by 78 K (16%; +58 K) in 18 lowest reported temperatures of growth, against 47 K for guessing, and by 267 K (50%; +255 K) in 8 of decomposition, or 126 K (24%; +37 K) with graphite, against 86 K. Temperatures outside 50 to 650 °C count as those ends, and without graphite 9 of the 15 precursors didn't decompose below 650 °C. Most of the processes that grew the metal burn the ligands of Ru, Rh or Ir, and none confirms the model's growth from a chloride, or of a silicide or an aluminide.", "The model also missed our pass mark on published processes for Co, Cu, Ni, Pt, W and four nitrides, with no silicide or aluminide among them. They were listed beforehand, but the model was then changed after runs on closely related cycles, and a few weren't calculated. In rev-vdW-DF2 it grew the metal in 13 of 15 that did (7 if every adsorbate crowds every other, and 4 in RPBE), though two of those were only a Cu precursor's own decomposition. The count stayed at 13 until more of nitrogen's steps were added, which made it 14, but that came after these results had been seen, so the gain is no test. It grew the metal in just 2 of 12 more that had been set aside as poorer tests. It grew a conducting nitride in 2 of 10 that did, and only from 450 °C. Of 28 that gave an oxide, another nitride or nothing, it wrongly grew the conductor in 11 (4 with that crowding), and nothing in 14. With O₂ or O₃ as the only co-reactant, all 12 processes of Co, Cu, Ni and W really gave oxides, but it gave the metal in 7. It was off by a mean 122 K (23% of the absolute temperature; +89 K with its sign) in 11 lowest reported temperatures of growth, most of all on the nitrides, against 79 K for guessing their median. In 11 temperatures of decomposition, many only bounds and none on Cu or Ni, it was off by 264 K (51%; +264 K), or 135 K (26%; +84 K) with graphite, against 66 K. Those figures count as 650 °C the 2 that didn't grow below that, and the 7 that didn't decompose (1 with graphite).", "Against the tabulated enthalpies of 26 whole reactions of 12 precursors (halides, carbonyls and RuO₄), for each molecule of precursor, the mean absolute error was 1.57 eV (47% of the mean size) in rev-vdW-DF2, 1.59 (47%) in r²SCAN+rVV10, 1.94 (57%) in optB88-vdW and 1.76 (52%) in RPBE. Every one was too far uphill in every method, so the methods' spread doesn't show this error. VASP repeated three of them in all but RPBE, and was a further 0.05 to 0.36 eV uphill (2% to 13% of the error). In rev-vdW-DF2, 93 differences between them of over 0.3 eV (5.1 on average) were 15% off, and 95% had the right sign. So rev-vdW-DF2 missed our pass mark (0.5 eV and 15%). For 3 that burn two precursors' ligands, the mean absolute error was 5.53 eV (8.9% of the mean size) in rev-vdW-DF2, 4.46 (7.1%) in r²SCAN+rVV10, 5.67 (9.1%) in optB88-vdW and 4.88 (7.8%) in RPBE. So rev-vdW-DF2 missed our pass mark (the same).", "Against 15 barriers of small molecules on Ru, Rh, Ir and NiAl, derived from measurements (three are those of functionals that match molecular beams, one of them RPBE), the mean absolute error was 0.41 eV (46% of the mean size) in rev-vdW-DF2, 0.50 (55%) in r²SCAN+rVV10, 0.35 (39%) in optB88-vdW and 0.16 (18%) in RPBE. On average rev-vdW-DF2 put the 7 from the gas 0.56 eV (77%) too low, the 5 splittings on the surface 0.29 eV (31%) too low and the 3 recombinations 0.28 eV (22%) too high. In rev-vdW-DF2, 29 differences between them of over 0.2 eV (0.87 on average) were 58% off, and 86% had the right sign. So rev-vdW-DF2 missed our pass mark (0.2 eV and 25%, with differences under 50% off and 85% right in sign). RPBE met it. Trends between faces are barely tested. No measured case had a halogen, a precursor or a large ligand, or was on Mo or a silicide.", "Against 9 binding energies of H, O and small molecules on Ru, Rh and Ir, derived from measurements, the mean absolute error was 0.33 eV (29% of the mean size) in rev-vdW-DF2, 0.49 (43%) in r²SCAN+rVV10, 0.33 (29%) in optB88-vdW and 0.29 (25%) in RPBE. In rev-vdW-DF2, all of them were too strong. RPBE's error is mostly that of NH₃ and two alkanes, which it binds too weakly or not at all. In rev-vdW-DF2, 7 differences between them of over 0.2 eV (0.61 on average) were 25% off, and 100% had the right sign. So rev-vdW-DF2 missed our pass mark (0.2 eV and 25%, with differences under 50% off and 85% right in sign). Trends between faces are barely tested. No measured case had a halogen, a precursor or a large ligand, or was on Mo or a compound."], "this_network": {"fragments": 107, "steps": {"with a saddle": 139, "with no saddle on their lowest proposed path": 3, "with an estimated top": 2, "dropped, since a fragment of theirs falls apart by itself": 1}, "layers": 14}, "how_steps_are_given": "Each functional's list is the reaction energy and the barrier (electronic, in eV), and log10 of the rate constant per second at 200, 300 and 400 °C. All are for the bare face, and count from reactants that lie apart, so crowding changes them. A rate is the constant times each reactant's coverage, and a landing's is for one site at its dose's pressure. The bonds and the prefactor are rev-vdW-DF2's, and the prefactor goes with the electronic barrier at 300 °C. The lists of fastest steps rank only scissions, chosen transfers and desorption, and not additions or most other reverse steps, which may be faster.", "cycle": {"simulation": "rev-vdW-DF2's at 400 °C", "outcome": "no growth of RuAl, with solid C favoured", "route": "A closed route for one unit of film, which doesn't run at any useful rate. It's pieced together from the commonest steps in any of that simulation's cycles, with a preference for taking up a co-reactant and for ordinary by-products.", "net": {"reaction": "Ru(acac)2(CO)2(g) + Al(CH3)3(g) → RuAl(s) + 9/4 CHCCCH(g) + 6 CO(g) + 37/4 H2(g)", "electronic energy, and free energy at 200, 300 and 400 °C with each gas at 1 bar, in eV": {"rev-vdW-DF2": [18.75, 6.23, 4.11, 1.97], "r²SCAN+rVV10": [20.54, 8.01, 5.9, 3.76], "optB88-vdW": [18.49, 5.96, 3.84, 1.71], "RPBE": [16.76, 4.23, 2.11, -0.02]}, "agreement": "The functionals agree on the sign at 300 °C, where they differ by up to 3.79 eV, or 95% of its mean size.", "by_other_methods": {"about": "Enthalpy at 298 K, partly from measurement. The gases and the solid's free atoms are in each method, in Gaussians, with rev-vdW-DF2's vibrations. The atoms condense by their elements' measured enthalpies of sublimation (CRC Handbook, 2000), and a compound forms from its elements in rev-vdW-DF2. It has no spin–orbit coupling, whose lowering of a heavy atom would put deposition further downhill. No rate or simulation uses it. Against the tabulated enthalpies of 12 reductions of gaseous halides and oxides by H₂, the mean absolute error was 0.46 eV (20% of the mean size) in ωB97M-V, 0.55 (23%) in ωB97M(2) and 0.35 (15%) in CCSD(T). So ωB97M-V missed our pass mark (0.5 eV and 15%). On the 26 reactions by which the slabs' methods were checked, the mean absolute error was 0.72 eV (21% of the mean size) in ωB97M-V, 0.85 (25%) in ωB97M(2) and 0.32 (9.4%) in CCSD(T). On the 3 that burn ligands, the mean absolute error was 1.68 eV (2.7% of the mean size) in ωB97M-V, 1.68 (2.7%) in ωB97M(2) and 0.32 (2.1%) in CCSD(T) (on the 1 that gave a value). No scored case had Rh or Ir.", "enthalpy_at_25_°C_eV": {"CCSD(T)": 14.48, "ωB97M-V": 15.19, "ωB97M(2)": 15.43}}}, "doses": [{"dose": "Ru(acac)2(CO)2", "sum": "Ru(acac)2(CO)2(g) + Al* → RuAl(s) + 3/2 CCCC* + 6 CO(g) + 7 H2(g)", "steps": [{"step": "Ru(acac)2(CO)2(g) → Ru(acac)2(CO)2*", "rev-vdW-DF2": [-3.11, 0.0, 3.6, 3.6, 3.6], "r²SCAN+rVV10": [-3.69, 0.0, 3.6, 3.6, 3.6], "optB88-vdW": [-3.01, 0.0, 3.6, 3.6, 3.6], "RPBE": [0.2, 0.2, -6.9, -6.7, -6.5]}, {"step": "Ru(acac)2(CO)2* → Ru(CH3C(O)CHC(CH2)O)(acac)(CO)2* + H*", "rev-vdW-DF2": [-1.2, 0.06, 13.0, 13.1, 13.1], "r²SCAN+rVV10": [-1.36, 0.06, 13.0, 13.1, 13.1], "optB88-vdW": [-1.04, 0.09, 12.7, 12.8, 12.9], "RPBE": [-0.33, 0.11, 12.5, 12.6, 12.7], "bonds_at_the_saddle": "C–H 1.45 Å", "log10_prefactor": 13.6}, {"step": "Ru(CH3C(O)CHC(CH2)O)(acac)(CO)2* → Ru(acac)(CO)2* + CH3C(O)CHC(CH2)O*", "rev-vdW-DF2": [-0.6, 0.62, 8.2, 9.3, 10.2], "r²SCAN+rVV10": [-0.4, 0.71, 7.1, 8.5, 9.4], "optB88-vdW": [-0.58, 0.51, 9.3, 10.3, 11.0], "RPBE": [-1.09, 0.0, 13.0, 13.1, 13.1], "bonds_at_the_saddle": "Ru–O 2.67 Å", "log10_prefactor": 14.7}, {"step": "Ru(acac)(CO)2* → Ru(acac)(CO)* + CO*", "rev-vdW-DF2": [-0.36, 0.54, 6.6, 7.5, 8.2], "r²SCAN+rVV10": [-0.49, 0.24, 9.7, 10.1, 10.4], "optB88-vdW": [-0.29, 0.59, 6.1, 7.1, 7.8], "RPBE": [-0.17, 0.91, 2.6, 4.3, 5.4], "bonds_at_the_saddle": "Ru–O 2.69 Å", "log10_prefactor": 12.3}, {"step": "Ru(acac)(CO)* → Ru(acac)* + CO*", "rev-vdW-DF2": [-0.03, 0.52, 7.8, 8.9, 9.6], "r²SCAN+rVV10": [0.06, 0.59, 7.1, 8.2, 9.1], "optB88-vdW": [-0.08, 0.5, 8.0, 9.0, 9.7], "RPBE": [-0.27, 0.4, 9.1, 9.9, 10.5], "bonds_at_the_saddle": "Ru–C 2.95 Å", "log10_prefactor": 13.4}, {"step": "Ru(acac)* → Ru(CH3C(O)CHC(CH2)O)* + H*", "rev-vdW-DF2": [-0.5, 0.27, 11.1, 11.3, 11.5], "r²SCAN+rVV10": [-0.69, 0.17, 12.1, 12.1, 12.2], "optB88-vdW": [-0.34, 0.36, 10.1, 10.5, 10.8], "RPBE": [-0.29, 0.46, 9.0, 9.6, 10.0], "bonds_at_the_saddle": "C–H 1.44 Å", "log10_prefactor": 13.6}, {"step": "Ru(CH3C(O)CHC(CH2)O)* → Ru* + CH3C(O)CHC(CH2)O*", "rev-vdW-DF2": [0.28, 0.7, 5.6, 6.9, 7.9], "r²SCAN+rVV10": [0.34, 0.7, 5.5, 6.9, 7.8], "optB88-vdW": [0.21, 0.61, 6.5, 7.7, 8.5], "RPBE": [0.36, 0.79, 4.6, 6.1, 7.2], "bonds_at_the_saddle": "Ru–O 2.33 Å", "log10_prefactor": 13.1}, {"step": "CH3C(O)CHC(CH2)O* → CH2C(O)CHC(CH2)O* + H*", "times": "2", "rev-vdW-DF2": [-0.16, 0.41, 9.8, 10.3, 10.7], "r²SCAN+rVV10": [-0.25, 0.29, 11.1, 11.4, 11.6], "optB88-vdW": [-0.07, 0.53, 8.6, 9.3, 9.8], "RPBE": [0.04, 0.47, 9.2, 9.8, 10.2], "bonds_at_the_saddle": "C–H 1.42 Å", "log10_prefactor": 13.9}, {"step": "CH2C(O)CHC(CH2)O* → CH2C(O)CHC(CH)O* + H*", "times": "2", "rev-vdW-DF2": [-0.18, 0.29, 11.3, 11.6, 11.8], "r²SCAN+rVV10": [-0.35, 0.21, 12.2, 12.4, 12.5], "optB88-vdW": [-0.13, 0.35, 10.6, 11.1, 11.4], "RPBE": [-0.26, 0.22, 12.1, 12.3, 12.4], "bonds_at_the_saddle": "C–H 1.61 Å", "log10_prefactor": 14.2}, {"step": "CH2C(O)CHC(CH)O* → CH2CCHC(CH)O* + O*", "times": "2", "rev-vdW-DF2": [-0.4, 0.85, 4.6, 6.1, 7.1], "r²SCAN+rVV10": [-0.44, 0.8, 5.2, 6.5, 7.5], "optB88-vdW": [-0.42, 0.88, 4.3, 5.8, 6.9], "RPBE": [-0.23, 0.94, 3.6, 5.2, 6.4], "bonds_at_the_saddle": "C–O 1.91 Å", "log10_prefactor": 13.5}, {"step": "CH2CCHC(CH)O* → CH2CCHCO* + CH*", "times": "2", "rev-vdW-DF2": [-0.32, 0.49, 8.3, 9.2, 9.8], "r²SCAN+rVV10": [-0.53, 0.4, 9.3, 10.0, 10.5], "optB88-vdW": [-0.2, 0.56, 7.6, 8.6, 9.3], "RPBE": [-0.36, 0.5, 8.3, 9.1, 9.8], "bonds_at_the_saddle": "C–C 1.99 Å", "log10_prefactor": 13.5}, {"step": "CH2CCHCO* → CHCCHCO* + H*", "times": "2", "rev-vdW-DF2": [-0.62, 0.08, 13.0, 13.0, 13.1], "r²SCAN+rVV10": [-0.71, 0.07, 13.0, 13.1, 13.1], "optB88-vdW": [-0.58, 0.12, 12.5, 12.6, 12.7], "RPBE": [-0.58, 0.1, 12.7, 12.8, 12.9], "bonds_at_the_saddle": "C–H 1.47 Å", "log10_prefactor": 13.7}, {"step": "CHCCHCO* → CHCCH* + CO*", "times": "2", "rev-vdW-DF2": [-0.19, 0.71, 6.3, 7.6, 8.5], "r²SCAN+rVV10": [-0.2, 0.75, 5.9, 7.3, 8.2], "optB88-vdW": [-0.2, 0.71, 6.3, 7.6, 8.5], "RPBE": [-0.5, 0.47, 8.9, 9.7, 10.3], "bonds_at_the_saddle": "C–C 1.81 Å", "log10_prefactor": 13.9}, {"step": "CHCCH* → CHCC* + H*", "times": "2", "rev-vdW-DF2": [-0.28, 0.6, 8.1, 9.0, 9.7], "r²SCAN+rVV10": [-0.42, 0.56, 8.5, 9.4, 10.0], "optB88-vdW": [-0.26, 0.63, 7.8, 8.8, 9.5], "RPBE": [-0.22, 0.66, 7.4, 8.5, 9.3], "bonds_at_the_saddle": "C–H 1.53 Å", "log10_prefactor": 14.3}, {"step": "CHCC* → CCC* + H*", "times": "2", "rev-vdW-DF2": [0.17, 0.91, 4.9, 6.4, 7.4], "r²SCAN+rVV10": [0.06, 0.89, 5.1, 6.6, 7.6], "optB88-vdW": [0.23, 0.98, 4.1, 5.7, 6.9], "RPBE": [0.24, 0.98, 4.1, 5.8, 6.9], "bonds_at_the_saddle": "C–H 1.55 Å", "log10_prefactor": 14.4}, {"step": "CCC* → C2* + C*", "times": "1/2", "rev-vdW-DF2": [-0.3, 1.0, 2.8, 4.6, 5.9], "r²SCAN+rVV10": [-0.37, 1.02, 2.6, 4.4, 5.7], "optB88-vdW": [-0.32, 1.0, 2.7, 4.6, 5.9], "RPBE": [-0.2, 1.02, 2.6, 4.4, 5.7], "bonds_at_the_saddle": "C–C 1.98 Å", "log10_prefactor": 13.4}, {"step": "C2* → 2 C*", "times": "1/2", "rev-vdW-DF2": [-0.73, 1.11, 1.5, 3.5, 4.9], "r²SCAN+rVV10": [-0.88, 1.13, 1.3, 3.4, 4.8], "optB88-vdW": [-0.63, 1.2, 0.5, 2.7, 4.2], "RPBE": [-0.8, 1.32, -0.7, 1.7, 3.4], "bonds_at_the_saddle": "C–C 1.94 Å", "log10_prefactor": 13.3}, {"step": "CH* → C* + H*", "times": "2", "rev-vdW-DF2": [-0.02, 0.95, 4.3, 5.9, 7.0], "r²SCAN+rVV10": [-0.11, 0.96, 4.2, 5.8, 6.9], "optB88-vdW": [0.02, 1.0, 3.8, 5.5, 6.6], "RPBE": [0.03, 1.01, 3.7, 5.4, 6.6], "bonds_at_the_saddle": "C–H 1.61 Å", "log10_prefactor": 14.3}, {"step": "CCC* + C* → CCCC*", "times": "3/2", "rev-vdW-DF2": [0.07, 1.35, -1.5, 1.0, 2.8], "r²SCAN+rVV10": [0.18, 1.47, -2.8, 0.0, 1.9], "optB88-vdW": [0.06, 1.36, -1.6, 0.9, 2.7], "RPBE": [0.12, 1.35, -1.5, 1.0, 2.8], "bonds_at_the_saddle": "C–C 1.96 Å", "log10_prefactor": 12.9}, {"step": "C* + O* → CO*", "times": "2", "rev-vdW-DF2": [0.01, 1.74, -5.5, -2.3, 0.0], "r²SCAN+rVV10": [0.24, 1.99, -8.2, -4.5, -1.9], "optB88-vdW": [-0.01, 1.74, -5.5, -2.3, 0.0], "RPBE": [-0.45, 1.68, -4.8, -1.7, 0.5], "bonds_at_the_saddle": "C–O 1.71 Å", "log10_prefactor": 13.0}, {"step": "CO* → CO(g)", "times": "6", "rev-vdW-DF2": [2.26, 2.26, -7.7, -3.7, -0.9], "r²SCAN+rVV10": [2.42, 2.42, -9.4, -5.1, -2.1], "optB88-vdW": [2.2, 2.2, -7.1, -3.2, -0.5], "RPBE": [1.9, 1.9, -3.9, -0.5, 1.8], "log10_prefactor": 16.2}, {"step": "2 H* → H2*", "times": "7", "rev-vdW-DF2": [0.52, 0.54, 7.8, 8.9, 9.7], "r²SCAN+rVV10": [0.66, 0.67, 6.3, 7.7, 8.7], "optB88-vdW": [0.5, 0.53, 8.0, 9.1, 9.9], "RPBE": [0.49, 0.51, 8.1, 9.2, 10.0], "bonds_at_the_saddle": "H–H 1.18 Å", "log10_prefactor": 13.7}, {"step": "H2* → H2(g)", "times": "7", "rev-vdW-DF2": [0.78, 0.78, 6.4, 7.8, 8.7], "r²SCAN+rVV10": [0.94, 0.94, 4.7, 6.4, 7.5], "optB88-vdW": [0.69, 0.69, 7.4, 8.6, 9.4], "RPBE": [0.56, 0.56, 8.7, 9.7, 10.4], "log10_prefactor": 14.7}, {"step": "Ru* → Ru(s)", "reaction_energy_eV": {"rev-vdW-DF2": -1.53, "r²SCAN+rVV10": -1.58, "optB88-vdW": -1.46, "RPBE": -1.42}}, {"step": "Ru(s) + Al* → RuAl(s)", "reaction_energy_eV": {"rev-vdW-DF2": -0.38, "r²SCAN+rVV10": -0.54, "optB88-vdW": -0.37, "RPBE": -0.63}}]}, {"dose": "Al(CH3)3", "sum": "Al(CH3)3(g) + 3/2 CCCC* → Al* + 9/4 CHCCCH(g) + 9/4 H2(g)", "steps": [{"step": "Al(CH3)3(g) → Al(CH3)3*", "rev-vdW-DF2": [-1.85, 0.0, 5.0, 4.9, 4.9], "r²SCAN+rVV10": [-2.16, 0.0, 5.0, 4.9, 4.9], "optB88-vdW": [-1.77, 0.0, 5.0, 4.9, 4.9], "RPBE": [-0.73, 0.0, 5.0, 4.9, 4.8]}, {"step": "Al(CH3)3* → Al(CH3)2* + CH3*", "note": "In DFT further bonds parted beyond its top.", "rev-vdW-DF2": [-0.37, 0.09, 11.5, 11.6, 11.7], "r²SCAN+rVV10": [-0.41, 0.11, 11.2, 11.4, 11.5], "optB88-vdW": [-0.26, 0.11, 11.2, 11.4, 11.5], "RPBE": [-0.27, 0.11, 11.2, 11.4, 11.5], "bonds_at_the_saddle": "Al–C 2.38 Å", "log10_prefactor": 12.4}, {"step": "Al(CH3)2* → Al(CH3)* + CH3*", "note": "Its lowest proposed path had no saddle. Any further barrier is the height of a pose on that path over the lowest one.", "rev-vdW-DF2": [-0.22, 0.0, 12.2, 12.2, 12.2], "r²SCAN+rVV10": [-0.26, 0.0, 12.2, 12.2, 12.2], "optB88-vdW": [-0.15, 0.0, 12.2, 12.2, 12.2], "RPBE": [-0.13, 0.0, 12.2, 12.2, 12.2], "log10_prefactor": 12.2}, {"step": "Al(CH3)* → Al* + CH3*", "rev-vdW-DF2": [0.32, 0.88, 2.7, 4.2, 5.3], "r²SCAN+rVV10": [0.33, 0.97, 1.7, 3.4, 4.7], "optB88-vdW": [0.43, 0.94, 2.0, 3.7, 4.9], "RPBE": [0.76, 1.21, -0.9, 1.3, 2.9], "bonds_at_the_saddle": "Al–C 2.45 Å", "log10_prefactor": 12.0}, {"step": "CH3* → CH2* + H*", "times": "3", "rev-vdW-DF2": [-0.27, 0.3, 10.8, 11.2, 11.5], "r²SCAN+rVV10": [-0.37, 0.31, 10.6, 11.1, 11.4], "optB88-vdW": [-0.24, 0.33, 10.4, 10.9, 11.2], "RPBE": [-0.24, 0.32, 10.6, 11.1, 11.4], "bonds_at_the_saddle": "C–H 1.59 Å", "log10_prefactor": 13.8}, {"step": "CH2* → CH* + H*", "times": "3", "rev-vdW-DF2": [-0.67, 0.2, 11.9, 12.1, 12.3], "r²SCAN+rVV10": [-0.82, 0.18, 12.1, 12.3, 12.4], "optB88-vdW": [-0.6, 0.26, 11.2, 11.5, 11.8], "RPBE": [-0.61, 0.24, 11.5, 11.7, 12.0], "bonds_at_the_saddle": "C–H 1.40 Å", "log10_prefactor": 13.9}, {"step": "CH* → C* + H*", "times": "3", "values": "as above"}, {"step": "2 C* → C2*", "times": "3/4", "rev-vdW-DF2": [0.73, 1.85, -7.6, -4.2, -1.8], "r²SCAN+rVV10": [0.88, 2.01, -9.4, -5.6, -3.0], "optB88-vdW": [0.63, 1.83, -7.5, -4.1, -1.7], "RPBE": [0.8, 2.12, -10.5, -6.5, -3.8], "bonds_at_the_saddle": "C–C 1.94 Å", "log10_prefactor": 12.0}, {"step": "C2* + C* → CCC*", "times": "3/4", "rev-vdW-DF2": [0.3, 1.3, -0.9, 1.5, 3.2], "r²SCAN+rVV10": [0.37, 1.39, -1.9, 0.7, 2.5], "optB88-vdW": [0.32, 1.32, -1.2, 1.3, 3.0], "RPBE": [0.2, 1.22, -0.1, 2.1, 3.7], "bonds_at_the_saddle": "C–C 1.98 Å", "log10_prefactor": 12.9}, {"step": "CCC* + C* → CCCC*", "times": "3/4", "values": "as above"}, {"step": "CCCC* + H* → CHCCC*", "times": "9/4", "rev-vdW-DF2": [0.07, 0.71, 5.9, 7.2, 8.1], "r²SCAN+rVV10": [0.16, 0.81, 4.8, 6.3, 7.4], "optB88-vdW": [0.04, 0.72, 5.8, 7.1, 8.0], "RPBE": [0.01, 0.7, 6.0, 7.3, 8.2], "bonds_at_the_saddle": "C–H 1.56 Å", "log10_prefactor": 13.4}, {"step": "CHCCC* + H* → CHCCCH*", "times": "9/4", "rev-vdW-DF2": [-0.15, 0.72, 5.5, 6.9, 7.8], "r²SCAN+rVV10": [0.03, 0.88, 3.7, 5.4, 6.6], "optB88-vdW": [-0.19, 0.75, 5.2, 6.6, 7.6], "RPBE": [-0.26, 0.66, 6.1, 7.3, 8.2], "bonds_at_the_saddle": "C–H 1.52 Å", "log10_prefactor": 13.2}, {"step": "CHCCCH* → CHCCCH(g)", "times": "9/4", "rev-vdW-DF2": [4.14, 4.14, -25.5, -17.8, -12.5], "r²SCAN+rVV10": [4.59, 4.59, -30.3, -21.8, -15.8], "optB88-vdW": [3.83, 3.83, -22.2, -15.1, -10.1], "RPBE": [2.97, 2.97, -13.1, -7.6, -3.7], "log10_prefactor": 18.6}, {"step": "2 H* → H2*", "times": "9/4", "values": "as above"}, {"step": "H2* → H2(g)", "times": "9/4", "values": "as above"}]}]}, "competing_reactions": {"fastest_steps_of_each_reactant_and_ligand": {"Ru(acac)2(CO)2*": [{"step": "Ru(acac)2(CO)2* → Ru(CH3C(O)CHC(CH2)O)(acac)(CO)2* + H*", "values": "as above"}, {"step": "Ru(acac)2(CO)2* → Ru(acac)2(CO)* + CO*", "rev-vdW-DF2": [-1.42, 0.45, 8.2, 9.2, 9.9], "r²SCAN+rVV10": [-1.41, 0.51, 7.6, 8.7, 9.5], "optB88-vdW": [-1.36, 0.38, 9.0, 9.9, 10.5], "RPBE": [-1.05, 0.1, 11.9, 12.3, 12.5], "bonds_at_the_saddle": "Ru–C 2.77 Å", "log10_prefactor": 13.2}, {"step": "Ru(acac)2(CO)2* → Ru(acac)(CO)2* + acac*", "note": "Its top is the highest of several saddles.", "rev-vdW-DF2": [-1.62, 0.67, 6.0, 7.3, 8.2], "r²SCAN+rVV10": [-1.44, 0.8, 4.6, 6.2, 7.2], "optB88-vdW": [-1.52, 0.73, 5.3, 6.7, 7.7], "RPBE": [-1.4, 0.59, 6.9, 8.0, 8.8], "bonds_at_the_saddle": "Ru–O 2.59 Å", "log10_prefactor": 13.2}, {"step": "Ru(acac)2(CO)2* → Ru(acac)2(CO)2(g)", "rev-vdW-DF2": [3.11, 3.11, -11.7, -5.8, -1.6], "r²SCAN+rVV10": [3.69, 3.69, -17.9, -10.9, -6.0], "optB88-vdW": [3.01, 3.01, -10.6, -4.9, -0.9], "RPBE": [-0.2, 0.0, 13.0, 13.1, 13.1], "log10_prefactor": 21.6}], "Al(CH3)3*": [{"step": "Al(CH3)3* → Al(CH3)2* + CH3*", "values": "as above"}, {"step": "Al(CH3)3* → Al(CH3)3(g)", "rev-vdW-DF2": [1.85, 1.85, -0.7, 2.6, 4.9], "r²SCAN+rVV10": [2.16, 2.16, -4.0, -0.2, 2.5], "optB88-vdW": [1.77, 1.77, 0.2, 3.3, 5.5], "RPBE": [0.73, 0.73, 11.3, 12.5, 13.1], "log10_prefactor": 18.9}], "acac*": [{"step": "acac* → CH3C(O)CHC(CH2)O* + H*", "rev-vdW-DF2": [-0.18, 0.48, 8.9, 9.6, 10.1], "r²SCAN+rVV10": [-0.32, 0.3, 10.8, 11.2, 11.4], "optB88-vdW": [-0.11, 0.57, 7.9, 8.8, 9.4], "RPBE": [-0.02, 0.64, 7.1, 8.1, 8.8], "bonds_at_the_saddle": "C–H 1.52 Å", "log10_prefactor": 13.8}, {"step": "acac* → CH3CCHC(CH3)O* + O*", "rev-vdW-DF2": [-0.51, 0.51, 8.3, 9.1, 9.8], "r²SCAN+rVV10": [-0.71, 0.58, 7.5, 8.5, 9.2], "optB88-vdW": [-0.53, 0.45, 8.9, 9.6, 10.2], "RPBE": [-0.45, 0.55, 7.8, 8.8, 9.5], "bonds_at_the_saddle": "C–O 1.94 Å", "log10_prefactor": 13.6}, {"step": "acac* → CH3C(CH)O* + CH3CO*", "rev-vdW-DF2": [-0.35, 0.74, 6.1, 7.4, 8.3], "r²SCAN+rVV10": [-0.51, 0.77, 5.7, 7.1, 8.1], "optB88-vdW": [-0.3, 0.77, 5.8, 7.1, 8.1], "RPBE": [-0.47, 0.64, 7.1, 8.3, 9.1], "bonds_at_the_saddle": "C–C 1.81 Å", "log10_prefactor": 13.9}], "CO*": [{"step": "CO* → C* + O*", "rev-vdW-DF2": [-0.01, 1.72, -5.9, -2.8, -0.6], "r²SCAN+rVV10": [-0.24, 1.76, -6.2, -3.1, -0.8], "optB88-vdW": [0.01, 1.74, -6.1, -3.0, -0.8], "RPBE": [0.45, 2.13, -10.2, -6.3, -3.6], "bonds_at_the_saddle": "C–O 1.71 Å", "log10_prefactor": 12.4}, {"step": "CO* → CO(g)", "values": "as above"}], "CH3*": [{"step": "CH3* → CH2* + H*", "values": "as above"}, {"step": "CH3* → CH3(g)", "rev-vdW-DF2": [2.2, 2.2, -6.2, -2.2, 0.5], "r²SCAN+rVV10": [2.17, 2.17, -5.8, -1.9, 0.8], "optB88-vdW": [2.08, 2.08, -4.8, -1.1, 1.5], "RPBE": [1.58, 1.58, 0.4, 3.2, 5.2], "log10_prefactor": 17.1}]}, "the_precursor_alone": {"about": "One dose and purge of the precursor on the clean face at 400 °C, in rev-vdW-DF2's simulation.", "gases_given_off_less_taken_up_per_nm2": {"H2(g)": 15, "CO(g)": 13, "Ru(acac)2(CO)2(g)": -2.2, "CO2(g)": 0.11}, "left_on_each_nm2": {"CCCC*": 2.9, "C*": 1.2, "Al*": 0.15, "CCC*": 0.11}, "one_of_its_routes": "Ru(acac)2(CO)2(g) → Ru(s) + 3/2 CCCC* + 6 CO(g) + 7 H2(g)", "steps": [{"step": "Ru(acac)2(CO)2(g) → Ru(acac)2(CO)2*", "values": "as above"}, {"step": "Ru(acac)2(CO)2* → Ru(CH3C(O)CHC(CH2)O)(acac)(CO)2* + H*", "values": "as above"}, {"step": "Ru(CH3C(O)CHC(CH2)O)(acac)(CO)2* → Ru(acac)(CO)2* + CH3C(O)CHC(CH2)O*", "values": "as above"}, {"step": "Ru(acac)(CO)2* → Ru(acac)(CO)* + CO*", "values": "as above"}, {"step": "Ru(acac)(CO)* → Ru(acac)* + CO*", "values": "as above"}, {"step": "Ru(acac)* → Ru(CH3C(O)CHC(CH2)O)* + H*", "values": "as above"}, {"step": "Ru(CH3C(O)CHC(CH2)O)* → Ru* + CH3C(O)CHC(CH2)O*", "values": "as above"}, {"step": "CH3C(O)CHC(CH2)O* → CH2C(O)CHC(CH2)O* + H*", "times": "2", "values": "as above"}, {"step": "CH2C(O)CHC(CH2)O* → CH2C(O)CHC(CH)O* + H*", "times": "2", "values": "as above"}, {"step": "CH2C(O)CHC(CH)O* → CH2CCHC(CH)O* + O*", "times": "2", "values": "as above"}, {"step": "CH2CCHC(CH)O* → CH2CCHCO* + CH*", "times": "2", "values": "as above"}, {"step": "CH2CCHCO* → CHCCHCO* + H*", "times": "2", "values": "as above"}, {"step": "CHCCHCO* → CHCCH* + CO*", "times": "2", "values": "as above"}, {"step": "CHCCH* → CHCC* + H*", "times": "2", "values": "as above"}, {"step": "CHCC* → CCC* + H*", "times": "2", "values": "as above"}, {"step": "CCC* → C2* + C*", "times": "1/2", "values": "as above"}, {"step": "C2* → 2 C*", "times": "1/2", "values": "as above"}, {"step": "CH* → C* + H*", "times": "2", "values": "as above"}, {"step": "CCC* + C* → CCCC*", "times": "3/2", "values": "as above"}, {"step": "C* + O* → CO*", "times": "2", "values": "as above"}, {"step": "CO* → CO(g)", "times": "6", "values": "as above"}, {"step": "2 H* → H2*, with no saddle by assumption", "times": "7", "note": "Many starts of H2* fell apart as they relaxed on the learned potential PET-MAD, so the simulation lets it split and rejoin with no saddle, beside any path that has one. DFT didn't test that.", "reaction_energy_eV": {"rev-vdW-DF2": 0.52, "r²SCAN+rVV10": 0.66, "optB88-vdW": 0.5, "RPBE": 0.49}}, {"step": "H2* → H2(g)", "times": "7", "values": "as above"}, {"step": "Ru* → Ru(s)", "values": "as above"}]}, "by_thermodynamics": {"about": "Each reactant's most favourable overall reaction by itself or with the film, whatever its rate, among the calculated solids and this network's gases, by rev-vdW-DF2's free energy at 300 °C.", "Ru(acac)2(CO)2": {"reaction": "4 RuAl(s) + Ru(acac)2(CO)2(g) → 2 Al2O3(s) + 5 Ru(s) + 17/2 C(s) + 7/2 CH4(g)", "electronic energy, and free energy at 200, 300 and 400 °C with each gas at 1 bar, in eV": {"rev-vdW-DF2": [-18.55, -19.09, -19.15, -19.19], "r²SCAN+rVV10": [-19.54, -20.08, -20.14, -20.18], "optB88-vdW": [-19.44, -19.98, -20.04, -20.08], "RPBE": [-13.99, -14.53, -14.59, -14.63]}, "agreement": "The functionals agree on the sign at 300 °C, where they differ by up to 5.55 eV, or 30% of its mean size."}, "Al(CH3)3": {"reaction": "2 RuAl(s) + Al(CH3)3(g) → Ru2Al3(s) + 3/4 C(s) + 9/4 CH4(g)", "electronic energy, and free energy at 200, 300 and 400 °C with each gas at 1 bar, in eV": {"rev-vdW-DF2": [-2.11, -2.4, -2.47, -2.52], "r²SCAN+rVV10": [-2.29, -2.58, -2.64, -2.7], "optB88-vdW": [-1.95, -2.24, -2.3, -2.36], "RPBE": [-1.98, -2.27, -2.34, -2.4]}, "agreement": "The functionals agree on the sign at 300 °C, where they differ by up to 0.34 eV, or 14% of its mean size."}}, "decomposition_in_the_gas": {"method": "Single points in Gaussian bases in our DFT code, on PBE0-D3(BJ) structures, for the single steps that a search with the learned potential OrbMol-v2 found likeliest. Saddles have transition-state theory's rates, and bonds that break without one a ceiling, from rejoining at every collision. The rates are for 10 Pa of the vapour in 100 Pa of N2, and are forward ones alone, so less is lost where the products rejoin. Surfaces, chains and routes of several steps aren't counted, and can be far faster. Against 5 measured rates of silanes' and aluminium alkyls' eliminations at high pressure, the rates were off by a mean factor of 18.1 in ωB97M-V, 19.8 in PBE0-D3(BJ) and 86.0 in r²SCAN-D4. As free-energy barriers, in ωB97M-V, 8 differences between them of over 0.2 eV (0.68 on average) were 29% off, and 100% had the right sign. So ωB97M-V missed our pass mark (tenfold, with differences under 50% off and 85% right in sign). No transition metal's rate was checked, nor the slowing at low pressure. These rates aren't in the simulation.", "Ru(acac)2(CO)2": {"fastest_at_400_°C": "Ru(acac)2(CO)2 → Ru(acac)2(CO) + CO", "log10 of a ceiling on the calculated channels' forward rate per second at 200, 300 and 400 °C": {"ωB97M-V": [0.8, 3.8, 5.8], "PBE0-D3(BJ)": [-1.2, 2.2, 4.5], "r²SCAN-D4": [-3.8, 0.0, 2.6], "ωB97M(2)": [-1.1, 2.2, 4.6], "CCSD(T)": [-0.4, 2.8, 5.1]}}, "Al(CH3)3": {"fastest_at_400_°C": "Al(CH3)3 → Al(CH3)2 + CH3", "log10 of a ceiling on the calculated channels' forward rate per second at 200, 300 and 400 °C": {"ωB97M-V": [-21.6, -14.8, -9.9], "PBE0-D3(BJ)": [-18.9, -12.6, -8.1], "r²SCAN-D4": [-17.6, -11.4, -7.1], "ωB97M(2)": [-21.1, -14.3, -9.6], "CCSD(T)": [-20.3, -13.7, -9.0]}}}}, "simulated_growth": {"about": "Simulated every 25 °C. Growth is the metal's atoms a nm² in the last cycle, and counts from 0.15. It's unlimited, as in chemical vapour deposition, if it's over 30 or if a dose of the precursor by itself still deposits over a quarter as much after 200 to 1,900 s of it, on the shared steps, which lack any traps or routes that this cycle's add. That deposit may then still be changing, by tenfold or more. What one reactant deposits otherwise is named at about that share, and etching is a net loss of the metal. Such rates assume an endless supply of gas. Self-limited growth needn't be saturated, since the cycle may clear the residues that stop a reactant by itself. A window is where growth is self-limited, the metal's share of the deposit is within 9 at.% of the film's, the precursor doesn't go on depositing with its residues, and no foreign solid is named. One is named only if it's favoured at the end of every dose (in unlimited growth, of the precursor's), among the elements and the incomplete set of compounds, nearly all binary, that were calculated. The face also has to hold over one atom a nm² of each of its foreign elements, even if only in whole ligands, so a solid may be favoured within a window too. Of several, the one that gains most for each of its atoms is named, though another may be more stable. All four functionals put every checked deposition from a halide, a carbonyl or RuO4 too far uphill, by about half of its enthalpy's mean size, so a lack of growth, or etching, may be false even where they agree.", "doubt": "The precursor's carbon has no sink in the model's main runs, so any that stays shuts the face, and limits the growth by assumption. A lack of deposition by the precursor alone, or a window's upper end, is therefore no sign that it's stable. In the other limit, if its carbon can also become graphite with no barrier, which may be too easy, the precursor alone first goes on depositing at 450 °C in rev-vdW-DF2. Only bare C atoms and chains become graphite, so any other fragments can jam the face, and delay that by over 100 K.", "rev-vdW-DF2": {"outcomes": {"50 to 475 °C": "no growth of RuAl, with solid C favoured", "500 to 525 °C": "no growth of RuAl, with solid C favoured; the co-reactant by itself, from the clean face, goes on depositing its own metal", "550 to 650 °C": "the cycles deposit an excess of the co-reactant's metal, with solid C favoured; the co-reactant by itself, from the clean face, goes on depositing its own metal"}, "°C": [100, 150, 200, 250, 300, 350, 400], "Ru in a cycle": [0, 0, 0, 0, 0, 0, 0], "Al in a cycle": [0, 0, 0.0052, 0.018, 0.016, 0, 0.027], "Ru from the precursor alone, with no sink for its carbon": [0, 0, 0.0056, 0, 0.0059, 0.012, 0], "Ru from the precursor alone, if its residues can form solids, and its carbon graphite, with no barrier": [0, 0, 0.018, 0, 0, 0, 0], "still_changing_in_the_last_cycle": "175, 300 and 425 to 450 °C", "C left in broken ligands by its first dose": [10, 8.5, 7.5, 7.8, 12, 10, 13], "at_400_°C_where_the_cycles_give_no_growth": {"left_on_each_nm2": {"Al*": 14, "Al(CH3)*": 7.9, "CCCC*": 4.0, "CCCHCC*": 0.16}}}, "r²SCAN+rVV10": {"outcomes": {"50 to 500 °C": "no growth of RuAl, with solid C favoured", "525 to 575 °C": "no growth of RuAl, with solid C favoured; the co-reactant by itself, from the clean face, goes on depositing its own metal", "600 to 650 °C": "the cycles deposit an excess of the co-reactant's metal, with solid C favoured; the co-reactant by itself, from the clean face, goes on depositing its own metal"}, "°C": [100, 150, 200, 250, 300, 350, 400], "Ru in a cycle": [0, 0, 0, 0, 0, 0, 0], "Al in a cycle": [0, 0, 0, 0, 0.0075, 0, 0], "Ru from the precursor alone, with no sink for its carbon": [0, 0, 0, 0, 0, 0, 0], "Ru from the precursor alone, if its residues can form solids, and its carbon graphite, with no barrier": [0, 0, 0, 0.018, 0, 0, 0], "still_changing_in_the_last_cycle": "275, 350, 425 and 475 °C", "C left in broken ligands by its first dose": [11, 9.8, 7.7, 7.1, 9.8, 12, 11], "at_400_°C_where_the_cycles_give_no_growth": {"left_on_each_nm2": {"Al*": 13, "Al(CH3)*": 7.9, "CCCC*": 3.2, "CCCHCC*": 0.86}}}, "optB88-vdW": {"outcomes": {"50 to 475 °C": "no growth of RuAl, with solid C favoured", "500 to 550 °C": "no growth of RuAl, with solid C favoured; the co-reactant by itself, from the clean face, goes on depositing its own metal", "575 to 650 °C": "the cycles deposit an excess of the co-reactant's metal, with solid C favoured; the co-reactant by itself, from the clean face, goes on depositing its own metal"}, "°C": [100, 150, 200, 250, 300, 350, 400], "Ru in a cycle": [0, 0, 0, 0, 0, 0, 0], "Al in a cycle": [0.016, 0, 0, 0.02, 0, 0, 0.022], "Ru from the precursor alone, with no sink for its carbon": [0, 0, 0, 0, 0, 0, 0], "Ru from the precursor alone, if its residues can form solids, and its carbon graphite, with no barrier": [0, 0, 0.018, 0, 0, 0, 0], "still_changing_in_the_last_cycle": "100, 300 and 425 °C", "C left in broken ligands by its first dose": [9.7, 8.3, 8.0, 9.1, 12, 10, 12], "at_400_°C_where_the_cycles_give_no_growth": {"left_on_each_nm2": {"Al*": 13, "Al(CH3)*": 7.9, "CCCC*": 4.1, "CCCHCC*": 0.091}}}, "RPBE": {"outcomes": {"50 to 500 °C": "no growth of RuAl, with solid C favoured", "525 to 650 °C": "no growth of RuAl, with solid C favoured; the co-reactant by itself, from the clean face, goes on depositing its own metal"}, "°C": [100, 150, 200, 250, 300, 350, 400], "Ru in a cycle": [0, 0, 0, 0, 0, 0, 0], "Al in a cycle": [0, 0, 0, 0, 0.065, 0, 0.011], "Ru from the precursor alone, with no sink for its carbon": [0, 0, 0, 0, 0, 0, 0], "Ru from the precursor alone, if its residues can form solids, and its carbon graphite, with no barrier": [0, 0, 0, 0, 0, 0, 0], "still_changing_in_the_last_cycle": "300, 375 and 450 to 475 °C", "C left in broken ligands by its first dose": [0, 0, 0, 0, 0, 0, 0], "at_400_°C_where_the_cycles_give_no_growth": {"left_on_each_nm2": {"Al*": 13, "Al(CH3)*": 7.9, "CCCC*": 4.2}}}, "rev-vdW-DF2, if every adsorbate crowds every other": {"50 to 75 °C": "no growth of RuAl, with solid Al2O3 favoured", "100 to 650 °C": "no growth of RuAl, with solid C favoured"}}, "one_simulated_cycle": {"about": "Cycle 100 of rev-vdW-DF2's simulation at 400 °C, on each nm². Only the largest amounts are given.", "doses": [{"dose": "Ru(acac)2(CO)2", "gases_given_off_less_taken_up": {"H2(g)": 0.0052}, "left_after_its_purge": {"Al*": 14, "Al(CH3)*": 7.9, "CCCC*": 4.0, "CCCHCC*": 0.16}, "change_in_solids": {}}, {"dose": "Al(CH3)3", "gases_given_off_less_taken_up": {"H2(g)": 0.086, "Al(CH3)3(g)": -0.029, "CHCCCH(g)": 0.018, "CH3(g)": 0.006, "CH4(g)": 0.0056}, "left_after_its_purge": {"Al*": 14, "Al(CH3)*": 7.9, "CCCC*": 4.0, "CCCHCC*": 0.16}, "change_in_solids": {}}]}, "simulated_window_up_to_400_°C": {"rev-vdW-DF2": "none", "r²SCAN+rVV10": "none", "optB88-vdW": "none", "RPBE": "none", "agreement": "No functional has one.", "rev-vdW-DF2, if every adsorbate crowds every other": "none"}}